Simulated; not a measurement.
{"formula": "TiNbGa", "space_group": "P6_3/mmc", "property": "plasma frequency and Fermi velocity", "method": {"name": "r²SCAN", "program": "The DFT code and BoltzTraP2 26.3.1", "known_error": "In our tests on 28 metals, its plasma frequencies missed the measured ones by 13% in the median and were mostly too high, most of all in the magnets Fe and FeSn, at 1.7 and 2.6 times the measured."}, "notes": ["BoltzTraP2 interpolated the bands from 1105 irreducible k-points. The sums over the Fermi surface are at 300 K, without spin–orbit coupling. The plasma frequency is Drude's, unscreened. All electrons are taken to have one mean free path λ, which isn't calculated. Correlations that make electrons heavier are left out."], "structure": {"cell": {"a": 4.564, "c": 5.404}, "sites": [["Ti", "2c", "1/3", "2/3", 0.25], ["Nb", "2a", 0, 0, 0], ["Ga", "2d", "1/3", "2/3", 0.75]], "relaxed_in": "r²SCAN", "starting_structure": "a calculated one from the Alexandria database"}, "values": {"plasma_frequency_eV": 3.41, "rms_fermi_velocity_1e5_m_per_s": 4.31, "resistivity_times_mean_free_path_1e-16_ohm_m2": 19.2, "lowest_plasma_frequency_eV": 2.92, "highest_plasma_frequency_eV": 4.23, "resistivity_times_mean_free_path_along_best_axis_1e-16_ohm_m2": 12.0, "resistivity_times_mean_free_path_along_worst_axis_1e-16_ohm_m2": 27.5}, "ground_state": {"method": "r²SCAN", "program": "dft", "energy_above_hull_meV_per_atom": 0, "magnetic_order": "none"}, "notes_on_the_results": {"notes": ["The plasma frequency is 2.92 eV in the ab plane and 4.23 along c, with a root mean square of 3.41. On their own k-mesh, these sums have 0.39 states per eV and atom at the Fermi level.", "The resistivity times λ is 27.5 × 10⁻¹⁶ Ω m² in the ab plane and 12.0 along c, with a harmonic mean of 19.2."]}, "run_times": {"this_property": ["r²SCAN single point with band energies, 5 runs (6 atoms, 648 k-points): from 11 s (bands at 70 k-points) to 30 s (bands at 320 k-points) on 4 vCPUs (AMD EPYC), summing to 94 s.", "r²SCAN single point with band energies, 2 runs (6 atoms, 648 k-points): 13 s (bands at 396 k-points) and 16 s (bands at 1,105 k-points) on 16 vCPUs (AMD EPYC).", "BoltzTraP2, band interpolation and Boltzmann transport, 4 runs (6 atoms, 4 bands): from 3 s (70 irreducible k-points) to 12 s (1,105 irreducible k-points) on 4 vCPUs (Intel Xeon), summing to 25 s.", "Together these used 16 vCPU-minutes."]}}